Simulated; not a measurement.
{"formula": "CaLa2Ni2", "space_group": "P4/mbm", "property": "orbital make-up of the electronic states", "method": {"name": "r²SCAN, with Löwdin's projections of the states", "program": "our DFT code", "known_error": "In our tests on 61 crystals, our DFT code and VASP agreed within 0.05 eV on a centre and 1 point on a share nine times in ten, but another choice of orbitals often changes a share by 10 to 60% of itself, and typically moves a centre by 0.1 eV, or by 0.3 for an early metal's d and 0.7 for a metal's p."}, "notes": ["Our DFT code projects the states on free atoms' orbitals, made orthogonal by Löwdin's method, and our own script averages over energy, so counts and shares are approximate.", "A shell's centre is the mean energy of the middle 80% of its filled states, over all its element's atoms, and its marks are the means around their 10% and 90% points. Its count includes its share of the bonds, so a formally empty shell has one too.", "Energies are from the Fermi level, and states are counted down to −12 eV, or −17 for La 5d. A shell may have gaps between its marks, so its centre is a mean and needn't be a level. Weight in a distant band can pull a mark far out, and the centre too.", "Densities of states are of both spins, and are converged to about 5%, except beside narrow peaks and in dips. Those at the Fermi level are averaged over about 0.1 eV, so beside a steep edge they take in its tail.", "The rest of the states lies in shells that aren't named, such as most elements' outer s, or in no orbital, as between the atoms. Most metals' empty p shells aren't projected on, so their neighbours' counts and shares take in part of that weight.", "The empty d shell of Ca is projected on for the shares, and not for the counts.", "The d shells of Ca and La are wide enough to take in part of the neighbours' states, so their weight in the filled states and at the Fermi level can be too high.", "The f shell of La is empty in the free atom, so its count is mixed in from other states, and its weight in the filled states and at the Fermi level depends much on the projection."], "caution": "The crystal's structure or ground state is in some doubt; see the notes after the results.", "values": {"filled_shells": {"La 5d": {"electrons_per_atom": 2.5, "centre_eV": -1.73, "lower_mark_eV": -3.2, "upper_mark_eV": -0.2}, "La 4f": {"electrons_per_atom": 0.2, "centre_eV": -1.39, "lower_mark_eV": -2.4, "upper_mark_eV": -0.2}, "Ni 3d": {"electrons_per_atom": 8.9, "centre_eV": -1.67, "lower_mark_eV": -2.3, "upper_mark_eV": -1.0}}, "states_at_the_fermi_level_per_eV_per_atom": 0.9, "mean_states_per_eV_per_atom_in_ranges_from_the_fermi_level": {"−1.5 to 0 eV": 1.37, "−0.3 to 0 eV": 0.86, "0 to 0.3 eV": 1.06, "0 to 1.5 eV": 1.15}, "shares_at_the_fermi_level_percent": {"La 5d": 52, "Ni 3d": 14, "Ca 3d": 13, "La 4f": 5, "the rest": 17}, "states_at_the_fermi_level_per_eV_per_atom_of_its_element": {"Ca 3d": 0.56, "La 5d": 1.17, "La 4f": 0.11, "Ni 3d": 0.31}}, "structure": {"cell": {"a": 7.882, "c": 4.024}, "sites": [["Ca", "2a", 0, 0, 0], ["La", "4h", 0.1601, 0.6601, 0.5], ["Ni", "4g", 0.3838, 0.8838, 0]], "relaxed_in": "r²SCAN", "starting_structure": "a calculated one from the Alexandria database"}, "ground_state": {"method": "r²SCAN", "program": "our DFT code", "energy_above_hull_meV_per_atom": 75, "magnetic_order": "none"}, "notes_on_the_results": {"notes": ["Within 1.5 eV of the Fermi level the density of states, per eV and atom and averaged over about 0.1 eV, is highest (3.94) at −1.25 eV. It stays above half of that from −2.33 to −1.12 eV, which reaches beyond those 1.5 eV. Within 1.5 eV of the Fermi level it is lowest (0.50) at −0.50 eV.", "The remaining notes are on the crystal's structure and ground state.", "Another structure of this formula, one from Alexandria in space group Cmmm, lies 71 meV per atom below the crystal."]}, "run_times": {"this_property": ["Our DFT code, r²SCAN single point with density of states, 2 runs (10 atoms, 225 k-points, 1,296-point k-mesh for the density of states): 15 to 19 s each on 16 vCPUs (AMD EPYC).", "Of these, the runs added for the analysis of the shells (methods run: r²SCAN) used 4.0 vCPU-minutes.", "Of these, the runs added for the analysis of the Fermi level (methods run: r²SCAN) used 5.1 vCPU-minutes.", "A calculation may also rest on runs that weren't added for it."]}}